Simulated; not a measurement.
{"series": "O going under NiAl(110)", "what_changes": "the coverage", "about": "These values are gathered from the members' own records, and the series may have further members that aren't given here. A pair of members is compared in the methods that have both. The methods disagree on it if two put it in opposite orders, each by more than any stated margin, and it's otherwise too close to tell if one is within that margin. Signs are counted likewise. A percentage is null where the mean size is within the margin. Agreement between methods doesn't show that they're right.", "quantities": [{"quantity": "the shallow state's energy over that on the face, in eV", "methods_and_checks": ["Plane-wave PAW DFT in VASP 6.6.1, with its usual datasets at 450 eV. rev-vdW-DF2 made the structures, from the proposals of the learned potential PET-MAD. RPBE, BEEF-vdW and r²SCAN+rVV10 are single points on those, with all lengths scaled to each one's own lattice. The face is an ideal one, in a small cell with no other defect, and energies are electronic unless they say otherwise. The shallow zone is the first 2 to 3 Å under the face, and the deep one the next as many. The values are for one atom going under, while any others stay on the face. Our check against measurements, mostly quoted ones, had only lone atoms in pure metals, with no halogen and only two on a lattice site. It added the interstitials' zero-point energies. For the deepest H's energy against the enthalpy of solution in the bulk, in 14 cases (H), rev-vdW-DF2 was off by a mean 0.11 eV (24% of their mean size), and by 21% in the changes between them, which met our mark. The first figure is 42% in RPBE, 52% in BEEF-vdW and 23% in r²SCAN+rVV10. For the face's state against the deepest, beside the enthalpy of segregation, in 15 cases (C, S, Si and H), rev-vdW-DF2 was off by a mean 0.29 eV (23% of their mean size), and by 56% in the changes between them, which missed our mark. The first figure is 25% in RPBE, 25% in BEEF-vdW and 30% in r²SCAN+rVV10. Those on a lattice site were off by 0.70 eV (50%) and 0.75 eV (79%), against measurements that we had marked beforehand as weak. For the barriers against measured ones, most of which are of diffusion in the bulk and were set beside the inner hop's, in 15 cases (C, H, N and O), rev-vdW-DF2 was off by a mean 0.24 eV (18% of their mean size), and by 34% in the changes between them, which missed our mark. The first figure is 17% in RPBE, 19% in BEEF-vdW and 19% in r²SCAN+rVV10."], "members": [{"member": "5.7 on each nm²", "note": "The state on the face isn't the lowest that was found. A structure with a further guest on another site lies 0.10 eV lower, in rev-vdW-DF2 on the structures' mesh, and such structures weren't sought for themselves.", "rev-vdW-DF2": 1.31, "RPBE": 1.56, "BEEF-vdW": 1.48, "r²SCAN+rVV10": 1.48}, {"member": "10.0 on each nm²", "rev-vdW-DF2": 0.84, "RPBE": 1.08, "BEEF-vdW": 0.86, "r²SCAN+rVV10": 0.88}], "agreement": {"margin": 0.05, "all methods": {"on_each_member's_sign": {"agree": 2, "disagree": 0}, "on_each_pair's_order": {"agree": 1, "disagree": 0}}, "RPBE against rev-vdW-DF2": {"on_each_member's_sign": {"agree": 2, "disagree": 0}, "on_each_pair's_order": {"agree": 1, "disagree": 0}, "mean_difference": 0.245, "mean_absolute_difference_as_percent_of_the_mean_size": 22.8, "mean_absolute_difference_in_changes_between_members_as_percent_of_their_mean_size": 2.1}, "BEEF-vdW against rev-vdW-DF2": {"on_each_member's_sign": {"agree": 2, "disagree": 0}, "on_each_pair's_order": {"agree": 1, "disagree": 0}, "mean_difference": 0.095, "mean_absolute_difference_as_percent_of_the_mean_size": 8.8, "mean_absolute_difference_in_changes_between_members_as_percent_of_their_mean_size": 31.9}, "r²SCAN+rVV10 against rev-vdW-DF2": {"on_each_member's_sign": {"agree": 2, "disagree": 0}, "on_each_pair's_order": {"agree": 1, "disagree": 0}, "mean_difference": 0.105, "mean_absolute_difference_as_percent_of_the_mean_size": 9.8, "mean_absolute_difference_in_changes_between_members_as_percent_of_their_mean_size": 27.7}}}, {"quantity": "the deep state's energy over that on the face, in eV", "methods_and_checks": ["Plane-wave PAW DFT in VASP 6.6.1, with its usual datasets at 450 eV. rev-vdW-DF2 made the structures, from the proposals of the learned potential PET-MAD. RPBE, BEEF-vdW and r²SCAN+rVV10 are single points on those, with all lengths scaled to each one's own lattice. The face is an ideal one, in a small cell with no other defect, and energies are electronic unless they say otherwise. The shallow zone is the first 2 to 3 Å under the face, and the deep one the next as many. The values are for one atom going under, while any others stay on the face. Our check against measurements, mostly quoted ones, had only lone atoms in pure metals, with no halogen and only two on a lattice site. It added the interstitials' zero-point energies. For the deepest H's energy against the enthalpy of solution in the bulk, in 14 cases (H), rev-vdW-DF2 was off by a mean 0.11 eV (24% of their mean size), and by 21% in the changes between them, which met our mark. The first figure is 42% in RPBE, 52% in BEEF-vdW and 23% in r²SCAN+rVV10. For the face's state against the deepest, beside the enthalpy of segregation, in 15 cases (C, S, Si and H), rev-vdW-DF2 was off by a mean 0.29 eV (23% of their mean size), and by 56% in the changes between them, which missed our mark. The first figure is 25% in RPBE, 25% in BEEF-vdW and 30% in r²SCAN+rVV10. Those on a lattice site were off by 0.70 eV (50%) and 0.75 eV (79%), against measurements that we had marked beforehand as weak. For the barriers against measured ones, most of which are of diffusion in the bulk and were set beside the inner hop's, in 15 cases (C, H, N and O), rev-vdW-DF2 was off by a mean 0.24 eV (18% of their mean size), and by 34% in the changes between them, which missed our mark. The first figure is 17% in RPBE, 19% in BEEF-vdW and 19% in r²SCAN+rVV10."], "members": [{"member": "5.7 on each nm²", "note": "The state on the face isn't the lowest that was found. A structure with a further guest on another site lies 0.10 eV lower, in rev-vdW-DF2 on the structures' mesh, and such structures weren't sought for themselves.", "rev-vdW-DF2": 2.1, "RPBE": 2.35, "BEEF-vdW": 2.36, "r²SCAN+rVV10": 2.45}, {"member": "10.0 on each nm²", "rev-vdW-DF2": 1.61, "RPBE": 1.91, "BEEF-vdW": 1.85, "r²SCAN+rVV10": 1.9}], "agreement": {"margin": 0.05, "all methods": {"on_each_member's_sign": {"agree": 2, "disagree": 0}, "on_each_pair's_order": {"agree": 1, "disagree": 0}}, "RPBE against rev-vdW-DF2": {"on_each_member's_sign": {"agree": 2, "disagree": 0}, "on_each_pair's_order": {"agree": 1, "disagree": 0}, "mean_difference": 0.275, "mean_absolute_difference_as_percent_of_the_mean_size": 14.8, "mean_absolute_difference_in_changes_between_members_as_percent_of_their_mean_size": 10.2}, "BEEF-vdW against rev-vdW-DF2": {"on_each_member's_sign": {"agree": 2, "disagree": 0}, "on_each_pair's_order": {"agree": 1, "disagree": 0}, "mean_difference": 0.25, "mean_absolute_difference_as_percent_of_the_mean_size": 13.5, "mean_absolute_difference_in_changes_between_members_as_percent_of_their_mean_size": 4.1}, "r²SCAN+rVV10 against rev-vdW-DF2": {"on_each_member's_sign": {"agree": 2, "disagree": 0}, "on_each_pair's_order": {"agree": 1, "disagree": 0}, "mean_difference": 0.32, "mean_absolute_difference_as_percent_of_the_mean_size": 17.3, "mean_absolute_difference_in_changes_between_members_as_percent_of_their_mean_size": 12.2}}}, {"quantity": "the barrier from the face to the shallow state, in eV", "methods_and_checks": ["Plane-wave PAW DFT in VASP 6.6.1, with its usual datasets at 450 eV. rev-vdW-DF2 made the structures, from the proposals of the learned potential PET-MAD. RPBE, BEEF-vdW and r²SCAN+rVV10 are single points on those, with all lengths scaled to each one's own lattice. The face is an ideal one, in a small cell with no other defect, and energies are electronic unless they say otherwise. The shallow zone is the first 2 to 3 Å under the face, and the deep one the next as many. The values are for one atom going under, while any others stay on the face. Our check against measurements, mostly quoted ones, had only lone atoms in pure metals, with no halogen and only two on a lattice site. It added the interstitials' zero-point energies. For the deepest H's energy against the enthalpy of solution in the bulk, in 14 cases (H), rev-vdW-DF2 was off by a mean 0.11 eV (24% of their mean size), and by 21% in the changes between them, which met our mark. The first figure is 42% in RPBE, 52% in BEEF-vdW and 23% in r²SCAN+rVV10. For the face's state against the deepest, beside the enthalpy of segregation, in 15 cases (C, S, Si and H), rev-vdW-DF2 was off by a mean 0.29 eV (23% of their mean size), and by 56% in the changes between them, which missed our mark. The first figure is 25% in RPBE, 25% in BEEF-vdW and 30% in r²SCAN+rVV10. Those on a lattice site were off by 0.70 eV (50%) and 0.75 eV (79%), against measurements that we had marked beforehand as weak. For the barriers against measured ones, most of which are of diffusion in the bulk and were set beside the inner hop's, in 15 cases (C, H, N and O), rev-vdW-DF2 was off by a mean 0.24 eV (18% of their mean size), and by 34% in the changes between them, which missed our mark. The first figure is 17% in RPBE, 19% in BEEF-vdW and 19% in r²SCAN+rVV10."], "members": [{"member": "5.7 on each nm²", "note": "The state on the face isn't the lowest that was found. A structure with a further guest on another site lies 0.10 eV lower, in rev-vdW-DF2 on the structures' mesh, and such structures weren't sought for themselves.", "rev-vdW-DF2": 1.8, "RPBE": 1.9, "BEEF-vdW": 1.88, "r²SCAN+rVV10": 1.95}, {"member": "10.0 on each nm²", "rev-vdW-DF2": 1.77, "RPBE": 1.83, "BEEF-vdW": 1.6, "r²SCAN+rVV10": 1.9}], "agreement": {"margin": 0.05, "all methods": {"on_each_member's_sign": {"agree": 2, "disagree": 0}, "on_each_pair's_order": {"agree": 0, "disagree": 0, "too_close_to_tell": 1}}, "RPBE against rev-vdW-DF2": {"on_each_member's_sign": {"agree": 2, "disagree": 0}, "on_each_pair's_order": {"agree": 0, "disagree": 0, "too_close_to_tell": 1}, "mean_difference": 0.08, "mean_absolute_difference_as_percent_of_the_mean_size": 4.5, "mean_absolute_difference_in_changes_between_members_as_percent_of_their_mean_size": null}, "BEEF-vdW against rev-vdW-DF2": {"on_each_member's_sign": {"agree": 2, "disagree": 0}, "on_each_pair's_order": {"agree": 0, "disagree": 0, "too_close_to_tell": 1}, "mean_difference": -0.045, "mean_absolute_difference_as_percent_of_the_mean_size": 7.0, "mean_absolute_difference_in_changes_between_members_as_percent_of_their_mean_size": null}, "r²SCAN+rVV10 against rev-vdW-DF2": {"on_each_member's_sign": {"agree": 2, "disagree": 0}, "on_each_pair's_order": {"agree": 0, "disagree": 0, "too_close_to_tell": 1}, "mean_difference": 0.14, "mean_absolute_difference_as_percent_of_the_mean_size": 7.8, "mean_absolute_difference_in_changes_between_members_as_percent_of_their_mean_size": null}}}]}